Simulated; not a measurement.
{"formula": "Mn2AgZn9", "space_group": "P4/mmm", "property": "relaxed structure and formation energy", "method": {"name": "r²SCAN", "program": "dft", "known_error": "On magnetic metals in our tests, it missed measured formation enthalpies by 0.08 eV per atom and volumes by 2% on average. Its competing phases and elements may have used any of our builds. Put on one zero, their energies agreed within 0.13 meV per atom in nine of ten, but about one magnetic run in fifty ended in another state."}, "notes": ["A learned potential took the relaxation's first steps, and DFT finished it. No distortion of lower symmetry was looked for, except any that an order of spins or orbitals brings, so the crystal may be unstable against one.", "The hull is built from a list of measured and predicted phases of these elements, in the same method. Most of those were relaxed by a learned potential and then loosely by DFT, which in a few left the potential's cell as it was.", "In our tests the cohesive energies of 22 transition metals missed by 0.4 eV per atom on average, and a compound carries its elements' errors in proportion.", "The states at the Fermi level are averaged over about 0.1 eV.", "A label such as Zn1 counts that element's sites, in the structure's order.", "The formation energy is relative to antiferromagnetic δ-Mn (lower in r²SCAN than its usual form), fcc Ag and hcp Zn.", "Our list of phases has no other structure of this formula, so none was compared.", "r²SCAN can give a metal moments that are too large, or that the real one lacks, and can choose the wrong order."], "caution": "Some of these results are doubtful; see the notes after them.", "values": {"formation_energy_eV_per_atom": -0.066, "energy_above_hull_meV_per_atom": 15, "cohesive_energy_eV_per_atom": 1.95, "band_gap_eV": 0.0, "states_at_fermi_level_per_eV_per_atom": 0.29, "unenhanced_sommerfeld_coefficient_mJ_per_K2_per_mol_of_atoms": 0.68, "density_g_per_cm3": 7.85, "volume_Å3_per_atom": 14.22, "magnetic_order": "antiferromagnetic", "kind_of_order_is_decided_in_this_method": true, "net_moment_μB_per_formula_unit": 0.0, "dimensions_of_bonding": 3, "is_polar": false, "nearest_neighbours_Å": {"Zn–Zn": 2.64, "Mn–Zn": 2.67, "Ag–Zn": 2.72}, "neighbours": {"Mn": "12 Zn (4 at 2.67, 4 at 2.71 and 4 at 2.72 Å) [cuboctahedron]", "Ag": "12 Zn (4 at 2.72 and 8 at 2.77 Å) [cuboctahedron]", "Zn1": "4 Ag at 2.72 Å and 8 Zn at 2.77 Å [cuboctahedron]", "Zn2": "4 Mn at 2.67 Å and 8 Zn (4 at 2.72 and 4 at 2.74 Å) [cuboctahedron]", "Zn3": "8 Zn (4 at 2.64 and 4 at 2.74 Å) and 4 Mn at 2.72 Å [cuboctahedron]", "Zn4": "8 Zn (2 at 2.64, 4 at 2.72 and 2 at 2.77 Å), 2 Mn at 2.71 Å and 2 Ag at 2.77 Å [cuboctahedron]"}, "shortest_distances_of_other_pairs_Å": {"Mn–Mn": 3.71, "Ag–Ag": 3.85, "Mn–Ag": 3.9}, "lowest_mixture_of_other_formulas": [{"formula": "MnZn3", "space_group": "Pm-3m", "share_of_atoms": 0.667, "formation_energy_eV_per_atom": -0.101, "structure_is_from": "the Materials Project"}, {"formula": "AgZn2", "space_group": "Fd-3m", "share_of_atoms": 0.167, "formation_energy_eV_per_atom": -0.048, "structure_is_by_analogy": true}, {"formula": "AgZn5", "space_group": "P-62m", "share_of_atoms": 0.167, "formation_energy_eV_per_atom": -0.032, "structure_is_from": "OQMD"}], "energy_above_that_mixture_meV_per_atom": 15}, "structure": {"cell": {"a": 3.849, "c": 11.517}, "sites": [["Mn", "2g", 0, 0, 0.3388], ["Ag", "1a", 0, 0, 0], ["Zn", "1c", 0.5, 0.5, 0], ["Zn", "2e", 0, 0.5, 0.5], ["Zn", "2h", 0.5, 0.5, 0.3306], ["Zn", "4i", 0, 0.5, 0.1735]], "relaxed_in": "r²SCAN", "before_relaxation": {"source": "a calculated one from the Alexandria database", "space_group": "P4/mmm", "cell": {"a": 3.947, "c": 11.201}, "sites": [["Mn", "2g", 0, 0, 0.337], ["Ag", "1a", 0, 0, 0], ["Zn", "1c", 0.5, 0.5, 0], ["Zn", "2e", 0, 0.5, 0.5], ["Zn", "2h", 0.5, 0.5, 0.3351], ["Zn", "4i", 0, 0.5, 0.1758]]}}, "notes_on_the_results": {"notes": ["The relaxed crystal is itself among the listed phases, one from Alexandria.", "Against the structure on which the magnetic orders were first compared, the lowest one's relaxation strains the crystal by up to 3.3%."]}, "run_times": {"relaxation_and_ground_state": ["The learned potential PET-OMat, first guess at the structure, which DFT may not use (12 atoms): 8 s on 4 vCPUs (AMD EPYC).", "r²SCAN single point, 3 runs (12 atoms, spin-polarised): from 12 s (50 k-points) to 23 s (256 k-points, light settings) on 4 vCPUs (AMD EPYC), summing to 52 s.", "r²SCAN single point, 13 runs (spin-polarised): from 11 s (24 atoms, 128 k-points, light settings) to 27 s (24 atoms, 294 k-points) on 16 vCPUs, summing to 3.5 min.", "r²SCAN relaxation, 4 runs (spin-polarised): from 17 s (12 atoms, 256 k-points, 6 steps) to 32 s (24 atoms, 120 k-points, 8 steps) on 16 vCPUs (AMD EPYC), summing to 94 s.", "r²SCAN single point with band energies (24 atoms, 294 k-points, bands at 72 k-points, spin-polarised): 37 s on 16 vCPUs (AMD EPYC).", "Together these used 94 vCPU-minutes."]}}